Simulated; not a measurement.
{"formula": "CoZnSb6", "space_group": "C2/m", "property": "Bader charges", "method": {"name": "r²SCAN+rVV10, with Bader's analysis of the density", "program": "our DFT code", "known_error": "In our tests on over 100 crystals, our DFT code's and VASP's mean charges of an element differed by 0.01 e in the median, and by about 0.3 e at most, in perchlorates, where our DFT code's match a calculation with all the electrons."}, "notes": ["Sites are numbered by element in the order of the structure's list, and are given only where an element's atoms differ by 0.05 e or more.", "A Bader charge is not an oxidation state: in a salt it's usually smaller, and in an alloy it also counts how the atoms share the space.", "Our own script averages the atoms' charges, and gives any maximum of the density on a bond between two like atoms of a non-metal or metalloid to those atoms.", "Electrons between the atoms, as in an electride, count as an atom's unless the density has a maximum there.", "The values leave out spin–orbit coupling.", "The remaining notes are on the crystal's structure and ground state.", "r²SCAN puts the magnetic metals Cr, Fe and Co too low in energy beside many of their compounds, so one that has been made can seem unstable, most of all where that element is among its competing phases."], "structure": {"cell": {"a": 13.14, "b": 9.211, "c": 9.377, "beta": 134.29}, "sites": [["Co", "4e", 0.25, 0.25, 0], ["Zn", "4f", 0.25, 0.25, 0.5], ["Sb", "4i", 0.1483, 0, 0.2924], ["Sb", "4i", 0.1574, 0, 0.9861], ["Sb", "8j", 0.0163, 0.3408, 0.6697], ["Sb", "8j", 0.156, 0.3436, 0.1418]], "relaxed_in": "r²SCAN+rVV10", "starting_structure": "a calculated one from the Alexandria database"}, "values": {"mean_charges_e": {"Co": -0.22, "Zn": 0.26, "Sb": -0.01}, "charges_of_unlike_sites_e": {"Sb1": -0.14, "Sb2": 0.14, "Sb3": -0.02, "Sb4": 0.0}, "mean_basin_volumes_Å3": {"Co": 13.8, "Zn": 15.5, "Sb": 28.7}}, "ground_state": {"method": "r²SCAN+rVV10", "program": "our DFT code", "energy_above_hull_meV_per_atom": 111, "magnetic_order": "none"}, "run_times": {"this_property": ["Our DFT code, r²SCAN+rVV10 single point with Bader charges (16 atoms, 6×6×6 k-mesh): 50 s on 16 vCPUs (Intel Xeon)."]}}